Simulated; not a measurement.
{"formula": "Ca3BiP", "space_group": "Pmmn", "property": "electric field gradients and quadrupole couplings", "method": {"name": "r²SCAN+rVV10", "program": "dft", "known_error": "In our tests on 74 crystals, 83 quadrupole couplings of various elements lay typically 10% from the measured ones, and within 25% four times in five, though small ones can be far off."}, "notes": ["The gradients are for atoms at rest. Vzz is the tensor's principal value of largest size. A coupling is the size of eQVzz/h, for the isotope's tabulated quadrupole moment Q (Stone, IAEA, INDC(NDS)-0833, 2021, and for Bi arXiv:2503.19488). A site's number counts its element's sites in the structure's order. The gradients are calculated with harder PAW data than usual, which can change the gradients at elements other than Bi by about a tenth.", "Spin–orbit coupling is left out, which can move the gradients at and beside Bi. In our tests it moved some heavy elements' by next to nothing, and Bi's in Bi₂Se₃ by over half.", "The remaining notes are on the crystal's structure and ground state.", "The ground state's two gaps alone don't show whether spin–orbit coupling has inverted the bands.", "Without spin–orbit coupling, the gap in r²SCAN+rVV10 of a compound of Pb, Bi or Po can be far wider than the real one, as it is in PbTe and Bi₂Te₃.", "With spin–orbit coupling a gap in r²SCAN+rVV10 is usually too narrow, unless the bands are inverted, so it needn't be nearer the real one than the gap without."], "caution": "The crystal's structure or ground state is in some doubt; see the notes after the results.", "values": {"sites": {"Ca1": {"Vzz_1e21_V_per_m2": -2.89, "asymmetry": 0.65, "isotope": "43Ca", "quadrupole_coupling_size_MHz": 2.85, "highest_NQR_line_MHz": 0.583}, "Ca2": {"Vzz_1e21_V_per_m2": 1.7, "asymmetry": 0.57, "isotope": "43Ca", "quadrupole_coupling_size_MHz": 1.68, "highest_NQR_line_MHz": 0.347}, "Bi": {"Vzz_1e21_V_per_m2": -23.3, "asymmetry": 0.01, "Vzz_axis": "along a", "isotope": "209Bi", "quadrupole_coupling_size_MHz": 238, "highest_NQR_line_MHz": 39.7}, "P": {"Vzz_1e21_V_per_m2": 1.25, "asymmetry": 0.69}}}, "structure": {"origin_choice": 2, "cell": {"a": 4.54, "b": 7.121, "c": 9.041}, "sites": [["Ca", "2a", 0.25, 0.25, 0.0764], ["Ca", "4e", 0.25, 0.0077, 0.6569], ["Bi", "2b", 0.25, 0.75, 0.1525], ["P", "2a", 0.25, 0.25, 0.3957]], "relaxed_in": "r²SCAN+rVV10", "starting_structure": "a calculated one from the Alexandria database"}, "ground_state": {"method": "r²SCAN+rVV10", "program": "dft", "energy_above_hull_meV_per_atom": 16, "magnetic_order": "none"}, "notes_on_the_results": {"notes": ["By Löwdin's projections, Bi's p orbital along the axis of Vzz holds 1.44 electrons, and the two across it 1.40 each on average. These counts move charge from anions to cations, so they compare only between sites with like neighbours, and to about 0.03 electron. In our tests an imbalance of under 0.2 electron followed the gradient poorly.", "The remaining notes are on the crystal's structure and ground state.", "The crystal lies 16 meV per atom above another structure of this formula, one from OQMD in space group Pnma."]}, "run_times": {"this_property": ["r²SCAN+rVV10 single point with electric field gradients (10 atoms, 120 k-points, 800 eV cutoff): 56 s on 4 vCPUs (Intel Xeon).", "r²SCAN+rVV10 single point (10 atoms, 120 k-points): 29 s on 4 vCPUs (AMD EPYC).", "Together these used 5.7 vCPU-minutes."]}}